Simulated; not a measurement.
{"formula": "AgBi(SeO4)2", "space_group": "I-4", "property": "Raman spectrum", "method": {"name": "harmonic modes at Γ, from force constants, Born charges and Raman tensors by perturbation theory in r²SCAN, with Placzek's formula for a powder's areas at 532 nm and 300 K, off resonance", "program": "The DFT code, with our own scripts for the modes, their symmetries and their areas", "known_error": "In our tests on 40 insulators, half of 110 measured Raman lines were met within 1.4%, and nine in ten within 7%; the line of largest area was the one that is measured strongest in 8 of 10 crystals (whose spectra we took from memory), and no efficiency was set against a measured one."}, "notes": ["Strongest means of largest area. Widths aren't calculated, and a narrow line may stand taller.", "Only a few kinds of bond are examined in naming a mode's motion, so it may also stretch others.", "The vibrations are calculated without spin–orbit coupling, which can shift them with such heavy atoms.", "Stability away from Γ wasn't calculated.", "The remaining notes are on the crystal's structure and ground state.", "r²SCAN puts Cu's and Ag's filled d levels too high, so such a compound's gap is typically 0.8 to 1.5 eV too narrow, and can close.", "With spin–orbit coupling a gap in r²SCAN is usually too narrow, so it needn't be nearer the real one than the gap without."], "caution": "Some of these results are doubtful; see the notes after them.", "structure": {"cell": {"a": 5.12, "c": 11.748}, "sites": [["Ag", "2a", 0, 0, 0], ["Bi", "2c", 0, 0.5, 0.25], ["Se", "2b", 0, 0, 0.5], ["Se", "2d", 0, 0.5, 0.75], ["O", "8g", 0.1276, 0.2372, 0.4216], ["O", "8g", 0.1349, 0.7391, 0.8247]], "relaxed_in": "r²SCAN", "starting_structure": "a calculated one, made by putting other elements into a structure from the Materials Project or the Crystallography Open Database and relaxing it with the learned potential PET-OMat"}, "values": {"lines_allowed_by_symmetry": 24, "strongest_line_cm-1": 804, "strongest_line_percent_of_area": 41, "strongest_line_efficiency_1e-9_per_cm_per_sr": 1600, "total_efficiency_1e-9_per_cm_per_sr": 3900, "lines": [{"frequency_cm-1": 62, "symmetry": "B", "area_percent_of_strongest": 5, "kinetic_energy_and_motion": "Bi 63%, Se 19%, O 16%"}, {"frequency_cm-1": 70, "symmetry": "E", "area_percent_of_strongest": 6, "kinetic_energy_and_motion": "Bi 51%, Ag 41%"}, {"frequency_cm-1": 98, "symmetry": "E", "area_percent_of_strongest": "<1", "kinetic_energy_and_motion": "O 39%, Ag 32%, Se 17%"}, {"frequency_cm-1": 100, "symmetry": "B", "area_percent_of_strongest": "<1", "kinetic_energy_and_motion": "Ag 67%, Se 19%"}, {"frequency_cm-1": 152, "symmetry": "B", "area_percent_of_strongest": "<1", "kinetic_energy_and_motion": "Se 57%, O 31%; shifts SeO₄ groups"}, {"frequency_cm-1": 153, "symmetry": "E", "area_percent_of_strongest": "<1", "kinetic_energy_and_motion": "O 50%, Se 44%; shifts SeO₄ groups"}, {"frequency_cm-1": 169, "symmetry": "E", "area_percent_of_strongest": "<1", "kinetic_energy_and_motion": "O 90%; turns SeO₄ groups"}, {"frequency_cm-1": 194, "symmetry": "A", "area_percent_of_strongest": 2, "kinetic_energy_and_motion": "O 100%; turns SeO₄ groups"}, {"frequency_cm-1": 233, "symmetry": "A", "area_percent_of_strongest": 3, "kinetic_energy_and_motion": "O 100%; turns SeO₄ groups"}, {"frequency_cm-1": 233, "symmetry": "E", "area_percent_of_strongest": 2, "kinetic_energy_and_motion": "O 85%; turns SeO₄ groups"}, {"frequency_cm-1": 311, "symmetry": "B", "area_percent_of_strongest": "<1", "kinetic_energy_and_motion": "O 82%, Se 18%; bends SeO₄ groups"}, {"frequency_cm-1": 337, "symmetry": "A", "area_percent_of_strongest": 11, "kinetic_energy_and_motion": "O 100%; bends SeO₄ groups"}, {"frequency_cm-1": 358, "symmetry": "B", "area_percent_of_strongest": 10, "kinetic_energy_and_motion": "O 100%; bends SeO₄ groups"}, {"frequency_cm-1": 381, "symmetry": "E", "area_percent_of_strongest": 2, "kinetic_energy_and_motion": "O 72%, Se 28%; bends SeO₄ groups"}, {"frequency_cm-1": 395, "symmetry": "A", "area_percent_of_strongest": 29, "kinetic_energy_and_motion": "O 100%; bends SeO₄ groups"}, {"frequency_cm-1": 414, "symmetry": "E", "area_percent_of_strongest": 11, "kinetic_energy_and_motion": "O 83%, Se 16%; bends SeO₄ groups"}, {"frequency_cm-1": 414, "symmetry": "B", "area_percent_of_strongest": 8, "kinetic_energy_and_motion": "O 90%; bends SeO₄ groups"}, {"frequency_cm-1": 436, "symmetry": "B", "area_percent_of_strongest": 2, "kinetic_energy_and_motion": "O 91%; bends SeO₄ groups"}, {"frequency_cm-1": 767, "symmetry": "B", "area_percent_of_strongest": 2, "kinetic_energy_and_motion": "O 77%, Se 23%; stretches Se–O antisymmetrically"}, {"frequency_cm-1": 772, "symmetry": "E", "area_percent_of_strongest": 13, "kinetic_energy_and_motion": "O 77%, Se 23%; stretches Se–O antisymmetrically"}, {"frequency_cm-1": 796, "symmetry": "E", "area_percent_of_strongest": 8, "kinetic_energy_and_motion": "O 79%, Se 21%; stretches Se–O antisymmetrically"}, {"frequency_cm-1": 796, "symmetry": "A", "area_percent_of_strongest": 20, "kinetic_energy_and_motion": "O 100%; stretches Se–O symmetrically"}, {"frequency_cm-1": 797, "symmetry": "B", "area_percent_of_strongest": 8, "kinetic_energy_and_motion": "O 80%, Se 20%; stretches Se–O antisymmetrically"}, {"frequency_cm-1": 804, "symmetry": "A", "area_percent_of_strongest": 100, "kinetic_energy_and_motion": "O 100%; stretches Se–O symmetrically"}], "optical_modes_by_where_symmetry_allows_them": {"Raman": "6A", "Raman and infrared": "9B + 9E"}, "mean_electronic_permittivity": 4.6}, "ground_state": {"method": "r²SCAN", "program": "dft", "energy_above_hull_meV_per_atom": 0, "magnetic_order": "none"}, "notes_on_the_results": {"notes": ["In the vibration at 804 cm⁻¹, with the largest move of an atom taken as 0.1 Å, the first-order changes of length include +0.05 to +0.10 Å for Se–O (1.66 Å long) and −0.08 to −0.03 Å for Bi–O (2.46 to 2.51 Å long, and changing most at 2.51).", "For the three strongest lines, the sites with at least 15% of the kinetic energy are: O1 (83%) and O2 (17%) in the A line at 804 cm⁻¹; O2 (53%) and O1 (47%) in the A line at 395 cm⁻¹; O2 (83%) and O1 (17%) in the A line at 796 cm⁻¹. An element's sites are numbered in the structure's order.", "With a least direct gap of only 2.64 eV in r²SCAN, the Raman strengths are rough, and in our test a gap of 1.2 eV gave ZnO the wrong strongest line. They grow fast as a gap narrows, so any error in the gap shows in them, and a laser of 2.33 eV that is near the real gap, or above it, gives other strengths, by resonance.", "Polar modes are given at their transverse frequencies, with only the Raman area that is scattered within about 15 cm⁻¹ of those. Their longitudinal and oblique waves scatter at other frequencies, up to 880 cm⁻¹, and are left out of the lines, the total and the shares."]}, "run_times": {"this_property": ["r²SCAN DFPT Γ-point phonons, permittivity and Born charges with their ground state (12 atoms, 128 k-points, further k-points of its own for the field's response): 29 s on 16 vCPUs (AMD EPYC).", "r²SCAN DFPT Raman tensors and χ⁽²⁾ with their ground state (12 atoms, 5×5×5 k-mesh, further k-points of its own for the field's response): 2.1 min on 16 vCPUs (Intel Xeon).", "Together these used 41 vCPU-minutes."]}}